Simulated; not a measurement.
{"subject": "Segregation of Ti in place of Si to the coincidence interface of tetragonal WSi2(110) with Si-terminated 3C-SiC(111)", "series": ["Guests in place of Si at the coincidence interface of tetragonal WSi2(110) with Si-terminated 3C-SiC(111), in which the guest changes", "Ti in place of Si at the interfaces of WSi2 (C11b), in which the other material or the faces that meet changes"], "method": "Plane-wave PAW r²SCAN, at a cutoff of 390 eV, with no spin–orbit coupling, zero-point energy or entropy. The periodic cell has 144 sites and one guest for every 0.71 nm² of the interface, 9.0 Å from its images. Its size is fixed, and its second interface, whose atoms are held, is 13.6 Å away across the WSi2. The learned potential PET-MAD proposed forms at the interface from 63 starts. r²SCAN relaxed 7 of those forms, mostly the likeliest to be lowest. The perfect crystal, in a cell of 81 sites, was searched likewise. Throughout, the perfect crystal included, the guest replaces one Si atom. It may prefer another sort of site, which isn't compared here. A guest beside a vacancy wasn't tried, and a large one may lie lower there. Nor was it tried on the sites of the SiC or inside that, where it may lie lower. Relaxations ran to 0.015 eV/Å, looser than the program's default, on 6 k-points with a Gaussian smearing of 0.25 eV. Each energy is a single point on 35 k-points, at a smearing of 0.15 eV, with a search for lower electronic states, extrapolated to no smearing. In those the program solves a few k-points and interpolates to the rest, which isn't its default, and the search's trials take a coarser mesh. The other cells' meshes are about as dense. The other methods are such single points on r²SCAN's lowest structures, scaled to their own volume of WSi2: PBEsol (390 eV, lengths × 0.9988) and RPBE (390 eV, lengths × 1.011). Neighbours are an element's atoms up to 1.25 times as far as its nearest. A segregation energy is a form's energy less that of the guest's lowest form in the perfect crystal, so a negative one means that the interface binds it. The perfect crystal's lowest form was also relaxed in r²SCAN in a cell of 432 sites. That changes its lowest energy by -0.03 eV in r²SCAN, -0.02 eV in PBEsol and -0.02 eV in RPBE, and the segregation energies count from there. Whether the guest would dissolve or precipitate isn't tested.", "known_errors": "In our tests on 6 cases at interfaces, twice the area moved the lowest segregation energy by 0.04 eV on average (8% of the mean size, and at most 0.11 eV), and the change in the work of separation by 0.07 eV on average (8% of the mean size, and at most 0.18 eV). Harder searches on other potentials found a form over 0.05 eV lower, in the bulk or at the interface, in none of 20 random cases, and on the faces in 4 of 20. None of those tests had a compound wire or SiO2. In MoSi2 and WSi2 a defect's energy can converge slowly with the cell's size. So a weak binding's sign may differ at a lower coverage. ", "lab_check": "Too few measurements could be compared to pass or fail our segregation energies at interfaces. Against the only one, a loosely measured enthalpy at Al's interface with Al₂O₃, r²SCAN bound the guest too weakly, by 57% of the measured size.", "clean_interface": {"method": "r²SCAN", "surface_cells_of_wire_and_partner": [4, 9], "angle_between_their_shortest_lattice_vectors_deg": 0.2, "wire_strain_percent": 0, "partner_principal_strains_percent": [-1.7, -2.5], "wire_thickness_A": 13.6, "partner_thickness_A": 10.5, "wire_atoms_in_a_full_layer": 12, "wire_atoms_added_at_the_interface": 0, "wires_outer_layers": [{"atoms": 12, "spacing_from_the_partners_first_layer_A": 2.44}], "pairs_across_the_interface": {"Si-C": {"shortest_A": 3.12}, "Si-Si": {"shortest_A": 2.34, "within_2.66_A": {"pairs_per_nm2": 2.8, "mean_A": 2.35}}, "W-C": {"shortest_A": 3.35}, "W-Si": {"shortest_A": 2.52, "within_3.28_A": {"pairs_per_nm2": 9.9, "mean_A": 2.79}}}, "work_of_separation_J_m2": 3.45, "work_of_parting_one_layer_within_the_wire_J_m2": 3.96, "found_by": "learned potentials' searches over translations and the number of the wire's formula units, with the lowest forms relaxed in r²SCAN. The orientation and termination were chosen, and the interface was kept sharp."}, "in_the_perfect_crystal": [{"form": "in place of Si", "r²SCAN": {"site_without_the_guest": {"neighbours": "9 Si at a mean 2.88 Å and 5 W at a mean 2.61 Å", "Voronoi_volume_A3": 13.4}, "guest_to_neighbours_A": {"Si": [2.6, 2.65, 2.65, 2.65, 2.65, 3.18, 3.18, 3.18, 3.18], "W": [2.63, 2.66, 2.66, 2.66, 2.67]}, "guest_Voronoi_volume_A3": 13.9, "largest_move_of_the_host_A": 0.05, "guest_Bader_charge_e": 1.33, "guest_Hirshfeld_moment_muB": 0.0}, "PBEsol": {"guest_Hirshfeld_moment_muB": 0.0}, "RPBE": {"guest_Hirshfeld_moment_muB": 0.0}}], "at_the_interface": [{"form": "in place of Si, 0.7 Å from the plane", "such_places_per_nm2": 2.82, "r²SCAN": {"site_without_the_guest": {"neighbours": "8 Si at a mean 2.82 Å, 4 W at a mean 2.62 Å and 1 C at a mean 3.15 Å", "Voronoi_volume_A3": 14.3}, "guest_off_that_site_A": 0.6, "guest_to_neighbours_A": {"C": [2.42], "Si": [2.57, 2.57, 2.59, 2.62, 2.72, 2.91, 2.98], "W": [2.64, 2.74, 2.78, 3.09]}, "guest_Voronoi_volume_A3": 14.4, "largest_move_of_the_host_A": 0.22, "guest_Bader_charge_e": 1.33, "guest_Hirshfeld_moment_muB": 0.0, "segregation_energy_eV": -1.95}, "PBEsol": {"guest_Hirshfeld_moment_muB": 0.0}, "RPBE": {"guest_Hirshfeld_moment_muB": 0.0}}, {"form": "in place of Si, 1.2 Å from the plane", "such_places_per_nm2": 1.41, "r²SCAN": {"site_without_the_guest": {"neighbours": "8 Si at a mean 2.83 Å, 4 W at a mean 2.61 Å and 1 C at a mean 3.12 Å", "Voronoi_volume_A3": 14.3}, "guest_off_that_site_A": 0.52, "guest_to_neighbours_A": {"C": [2.49], "Si": [2.59, 2.59, 2.62, 2.62, 2.67, 2.93, 3.03], "W": [2.62, 2.77, 2.77, 3.1]}, "guest_Voronoi_volume_A3": 14.6, "largest_move_of_the_host_A": 0.12, "guest_Bader_charge_e": 1.34, "guest_Hirshfeld_moment_muB": 0.0, "segregation_energy_eV": -1.86}}, {"form": "in place of Si, 1.2 Å from the plane", "such_places_per_nm2": 1.41, "r²SCAN": {"site_without_the_guest": {"neighbours": "4 W at a mean 2.62 Å, 8 Si at a mean 2.83 Å and 3 C at a mean 3.60 Å", "Voronoi_volume_A3": 14.5}, "guest_off_that_site_A": 0.48, "guest_to_neighbours_A": {"Si": [2.58, 2.62, 2.62, 2.67, 2.67, 3.0, 3.15], "C": [2.67], "W": [2.71, 2.71, 2.76, 3.0]}, "guest_Voronoi_volume_A3": 15.0, "largest_move_of_the_host_A": 0.15, "guest_Bader_charge_e": 1.29, "guest_Hirshfeld_moment_muB": 0.0, "segregation_energy_eV": -1.61}}, {"form": "in place of Si, 0.7 Å from the plane", "such_places_per_nm2": 2.82, "r²SCAN": {"site_without_the_guest": {"neighbours": "7 Si at a mean 2.77 Å, 4 W at a mean 2.62 Å and 3 C at a mean 3.60 Å", "Voronoi_volume_A3": 14.4}, "guest_off_that_site_A": 0.62, "guest_to_neighbours_A": {"C": [2.5], "Si": [2.55, 2.56, 2.57, 2.67, 2.71, 2.96, 3.0], "W": [2.66, 2.7, 2.88, 3.18]}, "guest_Voronoi_volume_A3": 14.8, "largest_move_of_the_host_A": 0.19, "guest_Bader_charge_e": 1.26, "guest_Hirshfeld_moment_muB": 0.0, "segregation_energy_eV": -1.29}}, {"form": "in place of Si, 1.0 Å from the plane (the roomiest site)", "such_places_per_nm2": 1.41, "r²SCAN": {"site_without_the_guest": {"neighbours": "5 Si at a mean 2.61 Å and 4 W at a mean 2.68 Å", "Voronoi_volume_A3": 14.8}, "guest_to_neighbours_A": {"Si": [2.57, 2.6, 2.65, 2.65, 2.69], "W": [2.63, 2.65, 2.65, 2.75]}, "guest_Voronoi_volume_A3": 15.0, "largest_move_of_the_host_A": 0.07, "guest_Bader_charge_e": 1.21, "guest_Hirshfeld_moment_muB": 0.21, "segregation_energy_eV": -0.86}}, {"form": "in place of Si, 3.4 Å from the plane", "such_places_per_nm2": 1.41, "r²SCAN": {"site_without_the_guest": {"neighbours": "5 W at a mean 2.60 Å and 7 Si at a mean 2.80 Å", "Voronoi_volume_A3": 13.6}, "guest_to_neighbours_A": {"W": [2.55, 2.61, 2.67, 2.68, 2.79], "Si": [2.6, 2.64, 2.64, 2.72, 2.75, 3.06, 3.06]}, "guest_Voronoi_volume_A3": 14.0, "largest_move_of_the_host_A": 0.09, "guest_Bader_charge_e": 1.32, "guest_Hirshfeld_moment_muB": 0.0, "segregation_energy_eV": -0.15}}, {"form": "in place of Si, 3.5 Å from the plane (the tightest site)", "such_places_per_nm2": 1.41, "r²SCAN": {"site_without_the_guest": {"neighbours": "5 W at a mean 2.59 Å and 9 Si at a mean 2.88 Å", "Voronoi_volume_A3": 13.2}, "guest_to_neighbours_A": {"W": [2.55, 2.61, 2.67, 2.69, 2.69], "Si": [2.59, 2.64, 2.64, 2.66, 2.69, 3.13, 3.13, 3.22, 3.22]}, "guest_Voronoi_volume_A3": 13.7, "largest_move_of_the_host_A": 0.07, "guest_Bader_charge_e": 1.3, "guest_Hirshfeld_moment_muB": 0.0, "segregation_energy_eV": 0.16}}], "lowest_form": {"segregation_energy_eV": {"r²SCAN": -1.95, "PBEsol": -1.91, "RPBE": -1.75}, "agreement": "The methods agree on the sign. In r²SCAN, PBEsol and RPBE the interface binds the guest. They span 0.20 eV, or 10% of the largest."}, "cohesion": {"method": "The cell is parted between its two materials by 13 Å of vacuum, with a dipole correction, and relaxed. The change in the work of separation is the guest's energy on the faces less that in its lowest form at the interface (Rice and Wang's measure), so a positive one strengthens it and a negative one embrittles it. This is ideal brittle parting, with no plasticity, and it matters only as far as the guest gathers there. r²SCAN relaxed 3 of the potential's forms on the faces. The two materials stay joined at the cell's second interface.", "lab_check": "This sort missed its lab check, of the sign of a guest's effect on adhesion. With the guest in the lowest form that counted on either face, r²SCAN (in some cases r²SCAN+rVV10) had the right sign in 12 of 13 cases where it lowers a measured adhesion, and in 6 of 11 where it raises one (3 of 11 before we found values on oxides' faces unsound, and stopped counting them). With the guest kept on the wire's face those were 9 of 13 and 9 of 11. Most of the measurements are loose, and a bare face can be far more reactive than a real one.", "doubts": ["Some of these results are doubtful; see the notes after them."], "with_the_guest_on_the_face_of_the_wire": {"form": "in place of Si, 0.1 Å beyond the outermost plane of the face of WSi2", "r²SCAN": {"site_without_the_guest": {"neighbours": "4 Si at a mean 2.62 Å and 4 W at a mean 2.62 Å"}, "guest_to_neighbours_A": {"Si": [2.57, 2.64, 2.64, 2.74], "W": [2.64, 2.7, 2.7, 2.81]}, "largest_move_of_the_host_A": 0.12, "guest_Bader_charge_e": 1.27, "guest_Hirshfeld_moment_muB": 0.0, "change_in_work_function_eV": 0.16, "segregation_energy_eV": -1.74}, "PBEsol": {"guest_Hirshfeld_moment_muB": 0.0}, "RPBE": {"guest_Hirshfeld_moment_muB": 0.0}, "change_in_work_of_separation_eV_per_guest": {"r²SCAN": 0.21, "PBEsol": 0.21, "RPBE": 0.06}, "at_this_coverage": {"r²SCAN": {"J_m2": 0.05, "percent_of_the_clean_work": 1.4}}, "agreement": "The methods agree on the sign. In r²SCAN, PBEsol and RPBE it raises the work of separation of the interface. They span 0.15 eV, or 71% of the largest."}, "with_the_guest_on_the_face_of_the_other_material": {"form": "1.8 Å beyond the outermost plane of the face of SiC, with one Si site left empty on the other face", "r²SCAN": {"site_without_the_guest": {"neighbours": "4 Si at a mean 2.62 Å and 4 W at a mean 2.62 Å"}, "guest_to_neighbours_A": {"C": [2.45], "Si": [2.46, 2.48, 2.49]}, "largest_move_of_the_host_A": 0.07, "guest_Bader_charge_e": 0.99, "guest_Hirshfeld_moment_muB": 0.88, "change_in_work_function_eV": -1.51, "segregation_energy_eV": 0.08}, "PBEsol": {"guest_Hirshfeld_moment_muB": 0.49}, "RPBE": {"guest_Hirshfeld_moment_muB": 0.66}, "change_in_work_of_separation_eV_per_guest": {"r²SCAN": 2.03, "PBEsol": 2.06, "RPBE": 1.66}, "at_this_coverage": {"r²SCAN": {"J_m2": 0.46, "percent_of_the_clean_work": 13.3}}, "agreement": "The methods agree on the sign. In r²SCAN, PBEsol and RPBE it raises the work of this parting, which isn't the easiest. They span 0.40 eV, or 19% of the largest."}, "notes_on_the_results": {"doubts": ["In r²SCAN, PBEsol and RPBE, on the faces, the cell without the guest is magnetic, and the guest can change its moments."]}}, "structure": {"about": "The lowest form at the interface, relaxed in r²SCAN, in Å, from the guest outwards. The interface is normal to z.", "cell": [[9.029, 0.0, 0.0], [4.459, 7.851, 0.0], [-0.456, -0.265, 24.148]], "atoms": "Ti 0.00 0.00 0.00; C -0.02 -0.48 2.37; Si 1.60 0.45 1.96; Si -1.65 0.44 1.93; Si -2.23 -1.18 -0.57; Si 2.25 -1.20 -0.59; W 0.02 -2.54 -0.74; Si -0.02 2.69 -0.37; W 2.26 1.46 -0.52; W -2.30 1.47 -0.55; Si 0.00 -2.31 1.77; Si 1.09 0.79 -2.66; W -1.15 -0.51 -2.82; Si 1.13 -1.79 -2.82; Si -1.15 2.08 -2.72; Si -0.03 3.00 2.10; C 1.46 2.12 2.72; C -1.55 2.13 2.68; C 3.00 -0.54 2.64; C -3.04 -0.55 2.62; C -1.53 -3.16 2.46; Si 3.10 -2.26 1.93; C 1.53 -3.15 2.48; Si -3.10 -2.28 1.91; Si -1.14 -3.14 -2.85; W 3.40 -0.51 -2.79; Si -0.02 -0.53 4.40; Si -3.39 0.81 -2.75; Si -2.22 -3.81 -0.57; Si 2.25 -3.80 -0.58; Si 2.92 2.88 1.88; Si 4.51 0.15 -0.34; W 1.08 3.41 -2.79; Si -3.40 -1.82 -2.76; Si 3.35 2.10 -2.78; Si 4.49 0.32 1.99; Si -0.02 0.17 -5.04; W -4.49 -2.50 -0.48; Si 1.47 2.09 4.56; Si -1.55 2.09 4.54; C -0.04 1.18 5.12; Si 4.50 2.77 -0.57; Si 2.99 -0.55 4.51; Si -3.04 -0.56 4.49; C -1.51 -1.43 5.05; C 1.47 -1.42 5.09; C 4.47 2.08 2.56; Si -1.52 -3.17 4.40; W 0.00 -2.45 -5.08; Si -2.26 -1.13 -5.04; Si 2.26 -1.12 -5.05; Si 1.51 -3.17 4.42; W 2.23 1.48 -5.06; W -2.28 1.48 -5.07; Si -0.03 2.79 -5.05; C 2.98 1.19 5.15; C -3.06 1.19 5.12; C -4.51 -3.14 2.74; C 1.47 3.83 5.15; C -1.57 3.83 5.16; Si 4.47 2.07 4.46; Si 2.27 -3.76 -5.07; Si -2.26 -3.76 -5.07; Si 4.50 0.17 -5.05; Si 6.00 2.90 1.88; Si -5.62 -3.13 -2.79; C -4.54 -1.41 5.18; Si -0.04 1.16 7.01; W 5.61 3.41 -2.85; Si -4.52 -3.15 4.58; W -4.51 -2.45 -5.06; Si -1.52 -1.45 6.96; Si 1.48 -1.44 7.02; Si 4.48 2.79 -5.07; W -1.15 -0.45 -7.32; Si 1.11 0.86 -7.33; Si 1.11 -1.77 -7.34; Si -1.17 2.16 -7.32; Si -3.06 1.16 7.00; Si 2.97 1.16 7.05; C 4.45 3.82 5.06; C -1.55 0.28 7.59; C 1.45 0.29 7.70; C -0.02 -2.33 7.62; Si -1.13 -3.07 -7.35; W 3.37 -0.45 -7.30; Si 1.46 3.80 7.02; Si -3.39 0.87 -7.33; Si -1.57 3.80 7.03; C -0.04 2.92 7.63; W 1.08 3.47 -7.33; Si -3.40 -1.76 -7.33; Si 3.34 2.16 -7.33; Si -4.55 -1.43 7.06; C -3.03 -2.31 7.64; C 2.98 -2.33 7.71; C 2.96 2.90 7.64; C 4.49 0.30 7.71; Si 4.45 3.79 6.96; Si -1.55 0.26 9.46; Si -0.05 0.24 -9.61; Si -5.63 -3.07 -7.34; Si 1.46 0.26 9.64; Si -0.03 -2.36 9.51; W 5.60 3.48 -7.32; W -0.01 -2.39 -9.58; Si 2.24 -1.08 -9.55; W 2.22 1.54 -9.56; W -2.29 1.54 -9.55; Si -0.03 2.90 9.52; Si -2.26 -1.08 -9.64; C 5.95 2.91 7.60; Si -0.04 2.86 -9.67; C -0.11 -0.62 10.20; Si -3.02 -2.33 9.51; C -1.55 2.02 10.01; Si 2.98 -2.35 9.64; Si 2.97 2.89 9.51; Si 2.25 -3.72 -9.62; Si 4.49 0.24 -9.55; C 1.47 2.05 10.26; Si -2.27 -3.70 -9.67; Si 4.48 0.27 9.63; C -2.99 -0.60 10.21; C 2.97 -0.61 10.22; C -1.54 -3.23 10.07; C 1.44 -3.28 10.20; W -4.53 -2.38 -9.56; Si 4.47 2.87 -9.64; C 4.49 2.06 10.21; Si 5.95 2.88 9.46; C -4.49 -3.23 10.26; Si 1.07 0.90 -11.82; W -1.17 -0.37 -11.88; Si 1.12 -1.69 -11.81; Si -1.61 1.98 11.88; W 3.37 -0.38 -11.70; Si -3.40 0.94 -11.77; W 1.08 3.54 -11.84; Si -1.58 -3.26 11.96; Si -3.44 -1.69 -11.92; Si 3.32 2.20 -11.92; Si -5.68 -3.01 -11.82; W 5.60 3.53 -11.88"}, "run_times": ["relaxations with the learned potential PET-MAD, which propose the guest's sites, 3 runs (81 to 144 atoms): 40 to 165 s each on 16 vCPUs (AMD EPYC, Intel Xeon).", "r²SCAN relaxation, 17 runs (81 to 144 atoms): 48 to 793 s each on 8 vCPUs (AMD EPYC, AMD EPYC 9755, Intel Xeon, Intel Xeon 6975P-C).", "r²SCAN single point, with a search for lower electronic states, in the DFT code, 4 runs (81 atoms): 196 to 243 s each on 8 vCPUs (AMD EPYC).", "PBEsol stresses of the perfect crystal, for its lattice, in the DFT code (3 atoms): 22 s on 16 vCPUs (AMD EPYC).", "PBEsol single point, with a search for lower electronic states, in the DFT code, 4 runs (81 atoms): 87 to 172 s each on 8 vCPUs (AMD EPYC).", "RPBE stresses of the perfect crystal, for its lattice, in the DFT code (3 atoms): 25 s on 16 vCPUs (AMD EPYC).", "RPBE single point, with a search for lower electronic states, in the DFT code, 4 runs (81 atoms): 115 to 145 s each on 8 vCPUs (AMD EPYC, Intel Xeon).", "r²SCAN single point, with a search for lower electronic states, in the DFT code, 8 runs (144 atoms): 263 to 670 s each on 16 vCPUs (AMD EPYC, Intel Xeon).", "PBEsol single point, with a search for lower electronic states, in the DFT code, 5 runs (144 to 432 atoms): 18 to 48 s each on one H100.", "PBEsol single point, with a search for lower electronic states, in the DFT code, 2 runs (144 atoms): 21 to 45 s each on one H200.", "RPBE single point, with a search for lower electronic states, in the DFT code, 5 runs (144 to 432 atoms): 22 to 62 s each on one H100.", "RPBE single point, with a search for lower electronic states, in the DFT code, 2 runs (144 atoms): 16 to 47 s each on one H200.", "r²SCAN single point, with a search for lower electronic states, in the DFT code (144 atoms): 60 s on one H200.", "r²SCAN single point, with a search for lower electronic states, in the DFT code, 4 runs (144 to 432 atoms): 45 to 70 s each on one H100.", "r²SCAN relaxation (432 atoms): 16 s on one H100."]}